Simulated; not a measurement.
{"formula": "TiFe4Si2", "space_group": "P4_2/mnm", "property": "relaxed structure and formation energy", "method": {"name": "r²SCAN", "program": "dft", "known_error": "On magnetic metals in our tests, it missed measured formation enthalpies by 0.08 eV per atom and volumes by 2% on average. Its competing phases and elements may have used any of our builds. Put on one zero, their energies agreed within 0.13 meV per atom in nine of ten, but about one magnetic run in fifty ended in another state."}, "notes": ["A learned potential took the relaxation's first steps, and DFT finished it. No distortion of lower symmetry was looked for, except any that an order of spins or orbitals brings, so the crystal may be unstable against one.", "The hull is built from a list of measured and predicted phases of these elements, in the same method. Most of those were relaxed by a learned potential and then loosely by DFT, which in a few left the potential's cell as it was.", "In our tests the cohesive energies of 22 transition metals missed by 0.4 eV per atom on average, and a compound carries its elements' errors in proportion.", "The states at the Fermi level are averaged over about 0.1 eV.", "The formation energy is relative to ω-Ti (lower in r²SCAN than its usual form), ferromagnetic bcc Fe and diamond Si.", "Our list of phases has no other structure of this formula, so none was compared.", "r²SCAN puts the magnetic metals Cr, Fe and Co too low in energy beside many of their compounds, so one that has been made can seem unstable, most of all where that element is among its competing phases. In our tests, the formation energies of CoSb, Co₂P, Zr₂Co, HfCo₂, FeGe, FeSi and Cr₃Si lay about 0.1 to 0.2 eV per atom above measured ones, but those of Pt's alloys with Cr or Fe (CrPt₃, FePt, FePt₃ and Fe₃Pt) lay about as far below.", "r²SCAN can give a metal moments that are too large, or that the real one lacks, and can choose the wrong order."], "values": {"formation_energy_eV_per_atom": -0.284, "energy_above_hull_meV_per_atom": 121, "cohesive_energy_eV_per_atom": 4.95, "band_gap_eV": 0.0, "states_at_fermi_level_per_eV_per_atom": 0.6, "unenhanced_sommerfeld_coefficient_mJ_per_K2_per_mol_of_atoms": 1.42, "density_g_per_cm3": 6.13, "volume_Å3_per_atom": 12.67, "magnetic_order": "ferromagnetic", "kind_of_order_is_decided_in_this_method": true, "net_moment_μB_per_formula_unit": 8.73, "dimensions_of_bonding": 3, "is_polar": false, "nearest_neighbours_Å": {"Fe–Si": 2.35, "Ti–Si": 2.75}, "neighbours": {"Ti": "6 Si (2 at 2.75 and 4 at 2.81 Å) and 12 Fe (4 at 2.82 and 8 at 3.20 Å)", "Fe": "3 Si (2 at 2.35 and 1 at 2.37 Å), 6 Fe (1 at 2.38, 1 at 2.42 and 4 at 2.57 Å) and 3 Ti (1 at 2.82 and 2 at 3.20 Å) [1 more Si at 2.98 Å]", "Si": "6 Fe (4 at 2.35 and 2 at 2.37 Å) and 3 Ti (1 at 2.75 and 2 at 2.81 Å)"}, "shortest_distances_of_other_pairs_Å": {"Ti–Ti": 3.89, "Si–Si": 3.89}, "lowest_mixture_of_other_formulas": [{"formula": "Fe2TiSi", "space_group": "Fm-3m", "share_of_atoms": 0.429, "formation_energy_eV_per_atom": -0.525, "structure_is_from": "the Materials Project"}, {"formula": "Fe3Si", "space_group": "Pm-3n", "share_of_atoms": 0.286, "formation_energy_eV_per_atom": -0.217, "structure_is_from": "our own calculations"}, {"formula": "TiFe4Si3", "space_group": "P4/mmm", "share_of_atoms": 0.286, "formation_energy_eV_per_atom": -0.414, "structure_is_by_analogy": true}], "energy_above_that_mixture_meV_per_atom": 121}, "structure": {"cell": {"a": 6.749, "c": 3.893}, "sites": [["Ti", "2a", 0, 0, 0], ["Fe", "8i", 0.14, 0.6067, 0], ["Si", "4f", 0.2882, 0.2882, 0]], "relaxed_in": "r²SCAN", "before_relaxation": {"source": "a guess, made by putting other elements into a structure that a learned potential had relaxed, and scaling its cell", "space_group": "P4_2/mnm", "cell": {"a": 6.828, "c": 3.693}, "sites": [["Ti", "2a", 0, 0, 0], ["Fe", "8i", 0.149, 0.5888, 0], ["Si", "4f", 0.2836, 0.2836, 0]]}}, "notes_on_the_results": {"notes": ["The Fe₃Si in the mixture lies 15 meV per atom below a measured form, which is in space group Fm-3m (COD 9015475).", "The relaxed crystal is itself among the listed phases, one built by analogy."]}, "run_times": {"relaxation_and_ground_state": ["The learned potential PET-OMat, first guess at the structure, which DFT may not use (14 atoms): 9 s on 4 vCPUs (AMD EPYC).", "r²SCAN single point, 5 runs (14 atoms): from 9 s (224 k-points, light settings) to 22 s (256 k-points, spin-polarised, light settings) on 4 vCPUs (AMD EPYC), summing to 79 s.", "r²SCAN single point, 24 runs (spin-polarised): from 8 s (14 atoms, 224 k-points, light settings) to 39 s (28 atoms, 256 k-points) on 16 vCPUs (AMD EPYC), summing to 7.2 min.", "r²SCAN relaxation, 5 runs (spin-polarised): from 18 s (14 atoms, 216 k-points, 6 steps) to 50 s (28 atoms, 5×5×5 k-mesh, 6 steps) on 16 vCPUs (AMD EPYC), summing to 2.9 min.", "r²SCAN single point (14 atoms, 216 k-points, spin-polarised, light settings): 62 s on 4 vCPUs (AMD EPYC).", "r²SCAN single point with band energies (14 atoms, 512 k-points, bands at 138 k-points, spin-polarised): 27 s on 16 vCPUs (AMD EPYC).", "Together these used 3.0 vCPU-hours."]}}